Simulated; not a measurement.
{"formula": "ZrTiS4", "space_group": "C2/m", "property": "refractive index and optical absorption", "method": {"name": "r²SCAN+rVV10 by independent particles, moved to HSE06's gap, without excitons, local fields, phonons or spin–orbit coupling", "program": "dft", "known_error": "In our tests on 54 crystals with direct gaps over 1.2 eV, it missed the refractive index measured below the gap by 3% on average, while Abbe numbers were about a quarter too high, and absorption near the edge was often only half the measured."}, "notes": ["Local fields would lower the index and the absorption most for light polarised perpendicular to its layers. In our tests on four layered semiconductors, that index less the one within the layers was 0.2 to 0.6 too high, so a large birefringence may be half the real one, and a small one many times too small or of the wrong sign.", "The onsets share the error of HSE06's gap. In our tests on 150 semiconductors to which it gave 1 to 4 eV, HSE06 missed the measured gap by 0.3 eV on average, and was up to about 1 eV too narrow in ionic ones."], "caution": "The crystal's structure or ground state is in some doubt; see the notes after the results.", "structure": {"cell": {"a": 13.111, "b": 3.549, "c": 6.15, "beta": 117.79}, "sites": [["Zr", "2a", 0, 0, 0], ["Ti", "2d", 0, 0.5, 0.5], ["S", "4i", 0.121, 0, 0.7741], ["S", "4i", 0.3758, 0, 0.6961]], "relaxed_in": "r²SCAN+rVV10", "starting_structure": "a calculated one from the Alexandria database"}, "values": {"refractive_index_at_long_wavelengths": 3.23, "electronic_permittivity": 10.4, "refractive_index_at_589_nm": 4.05, "refractive_index_at_589_nm_by_polarisation": {"perpendicular to the bc plane": 3.68, "along b": 4.19, "along c": 4.26}, "birefringence_at_long_wavelengths": 0.578, "birefringence_at_589_nm": 0.584, "abbe_number": null, "onset_of_direct_absorption_at_1_per_μm_eV": 1.48, "onset_above_band_gap_eV": 0.36, "onset_of_direct_absorption_at_10_per_μm_eV": 1.85, "direct_absorption_at_589_nm_per_μm": 20, "efficiency_of_an_ideal_solar_cell_0.5_μm_thick_by_direct_absorption_percent": 24.5}, "ground_state": {"method": "r²SCAN+rVV10", "program": "dft", "energy_above_hull_meV_per_atom": 24, "magnetic_order": "none"}, "notes_on_the_results": {"notes": ["Every transition is moved up by 0.57 eV, which makes the least direct gap 1.15 eV, as in HSE06. The band gap in HSE06 is 1.11 eV, and without phonons nothing is absorbed between the two.", "The transition across r²SCAN+rVV10's least direct gap, at Γ, is weak: its Kane energy 2|p|²/m is 0.02 eV, as a mean over polarisations. The first transition at that point whose mean Kane energy is 1 eV or more lies 0.53 eV higher.", "Direct absorption that is under 1 per μm, but can still matter in a thick piece, begins at the least direct gap of 1.15 eV.", "Some polarisation reaches 1 per μm at 1.33 eV, and at 1.78 eV all of them do, a spread of 0.45 eV. The first polarisation lies along b and the last perpendicular to the bc plane, 90° apart.", "Up to 8 eV, the mean ε₂, smoothed by 0.1 eV, has peaks of 15 at 2.7 eV, 8.9 at 4.7 eV and 8.6 at 6.1 eV.", "Light of 589 nm lies above the direct gap, so the index there is the real part of a complex one, which we haven't tested and which can change fast with the wavelength. The mean index doesn't rise from 656 nm to 486, where it is 4.20 and 4.00, so it has no Abbe number.", "Sunlight (AM1.5G) offers 43.9 mA/cm² above the band gap of 1.11 eV, of which a film 500 nm thick on a mirror, with no reflection at its front, absorbs 32.7. With only the radiative loss of a perfect absorber with that gap, a film's efficiency would be 24.5%.", "The remaining notes are on the crystal's structure and ground state.", "At its size, the gap in r²SCAN+rVV10 is typically 20 to 40% too narrow, by our tests, and can be under half the real one."]}, "run_times": {"this_property": ["HSE06 single point with band energies (6 atoms, 135 k-points, bands at 8 k-points): 18 s on 16 vCPUs (AMD EPYC).", "r²SCAN+rVV10 single point with independent-particle optics (6 atoms, 240 k-points, 60-point k-mesh for the optics, 59 bands, k·p interpolation between the k-points): 26 s on 4 vCPUs (AMD EPYC).", "r²SCAN+rVV10 single point with independent-particle optics (6 atoms, 240 k-points, 1 k-point for the optics, 20 empty bands): 18 s on 4 vCPUs (AMD EPYC).", "Together these used 7.7 vCPU-minutes."]}}